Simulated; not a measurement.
{"conductor": "TaN (WC type)", "boundary": "(43-74) twin boundary", "disorientation_deg": 77, "series": ["The resistance of grain boundaries in TaN (WC type): twins by 180° about the boundary's normal", "The resistance of the (43-74) twin boundary in WC type conductors"], "method": "Landauer transmission at zero bias between two semi-infinite perfect crystals, from plane-wave PAW DFT in our DFT code, in r²SCAN, PBEsol and LDA, all on one structure. The junction's potential comes from a slab of 379 atoms, with about 25 Å or more of each crystal, k-points that span 38 Å or more, Fermi–Dirac occupations at 300 K and no search for lower electronic states. Each crystal's potential comes from a bulk run of its own. The plane waves fade out smoothly around 510 eV in r²SCAN, 480 eV in PBEsol and 510 eV in LDA. The conductance per area, G, is averaged over the electrons' energies at 300 K, with the atoms at rest, and is summed over 813 inequivalent k-points in r²SCAN, which the program refined. With G₁ and G₂ the perfect crystals' ballistic conductances, the specific resistance is 1/G − (1/G₁ + 1/G₂)/2, a formula that takes the arriving electrons' directions to be randomised. G is both spins' sum, as if they mixed freely in the crystals. 1 fΩ m² is 10⁻¹⁵ Ω m². In r²SCAN, PBEsol and LDA we left out the program's second self-consistent run, at 300 K and on refined k-points.", "structure_found_by": "The clean boundary is flat, ordered and at 0 K. 5,504 trials on interatomic potentials, ranked by the learned potential PET-MAD, proposed its forms, at the crystal's own composition. r²SCAN relaxed the best in a periodic bicrystal, whose boundaries are about 13 Å apart, and this is the lowest that ended soundly, or the simplest that ties with it. It was then set between two perfect crystals at r²SCAN's lattice, which were held at the offset of that bicrystal's grains, and r²SCAN relaxed the 19 Å between them again, in a slab with about 7 Å or more of each.", "tests": "On 15 ordered grain boundaries in 11 conductors, 25 Å of each crystal in the slab changed the resistance by at most 0.5%. Relaxing a region about 10 Å thicker around each of those boundaries changed its resistance by at most 2%. As a second code, SIESTA with TBtrans repeated 200 of our smaller ordered boundaries in PBEsol, on the same structures and by the same formula. Of those, 95 had a guest, and 183 were drawn at random. It gave no result on 2 more. Our DFT code's whole resistance differed from SIESTA's by a median 1.3%, and by at most 20%.", "lab_check": "We found no usable measurement of the resistance of a boundary or fault in such a compound. On elemental metals' clean boundaries this method missed its lab check, as in earlier studies, since real polycrystals resisted up to several times as much.", "doubts": ["Some of these results are doubtful; see the notes after them."], "results": {"r²SCAN": {"specific_resistance_fOhm_m2": 69.6, "conductance_per_fOhm_m2": 0.009959, "perfect_crystal's_ballistic_conductance_per_fOhm_m2": 0.0325, "percent_of_channels_reflected": 69.3, "specific_resistance_by_spin_fOhm_m2": {"up": 103, "down": 196}, "program's_estimate_of_the_k_sum's_error_in_the_conductance_percent": 1.0}, "PBEsol": {"specific_resistance_fOhm_m2": 24.7, "conductance_per_fOhm_m2": 0.02076, "perfect_crystal's_ballistic_conductance_per_fOhm_m2": 0.0427, "percent_of_channels_reflected": 51.4, "specific_resistance_by_spin_fOhm_m2": {"up": 49.4, "down": 49.4}, "program's_estimate_of_the_k_sum's_error_in_the_conductance_percent": 1.0}, "LDA": {"specific_resistance_fOhm_m2": 23.3, "conductance_per_fOhm_m2": 0.02171, "perfect_crystal's_ballistic_conductance_per_fOhm_m2": 0.044, "percent_of_channels_reflected": 50.7, "specific_resistance_by_spin_fOhm_m2": {"up": 46.6, "down": 46.6}, "program's_estimate_of_the_k_sum's_error_in_the_conductance_percent": 1.0}}, "range_across_methods_as_percent_of_their_mean": 117.9, "resistivity_that_one_such_boundary_across_a_line_every_10_nm_would_add_uOhm_cm": {"r²SCAN": 696, "PBEsol": 247, "LDA": 233}, "copper_calculated_likewise": {"boundary": "Σ5 (210)[001] symmetric tilt boundary", "specific_resistance_fOhm_m2": {"r²SCAN": 0.142, "PBEsol": 0.14, "LAK": 0.146}, "this_boundary's_over_that": {"r²SCAN": 490, "PBEsol": 180}}, "the_boundary": {"about": "In r²SCAN, for the clean boundary in the periodic bicrystal. A bond joins unlike atoms within 2.78 Å. An atom is disturbed if its neighbours lie, as a root mean square, over a tenth of the shortest bond from their places in either grain.", "lattice_constants_A": [2.937, 2.937, 2.885], "energy_J_m2": 3.272, "excess_volume_A3_per_A2": 0.53, "repeat's_area_A2": 59.6, "the_boundary's_plane_is": "no mirror or glide plane", "disturbed_atoms_per_nm2": 50.4, "net_bonds_missing_per_nm2": 18.5, "shortest_distances_A": {"bicrystal": {"N–N": 2.7, "N–Ta": 1.94, "Ta–Ta": 2.7}, "bulk": {"N–N": 2.88, "N–Ta": 2.23, "Ta–Ta": 2.88}}}, "its_electrons": {"method": "r²SCAN", "percent_reflected_at_0.15_eV_below_the_Fermi_level_at_it_and_0.15_eV_above": [52, 70, 67], "least_and_most_Bader_charge_e": {"between_the_crystals": {"N": [-1.71, -1.62], "Ta": [1.34, 1.9]}, "in_the_lower_crystal": {"Ta": 1.66, "N": -1.66}}, "least_and_most_moment_muB": {"N": [-0.01, 0.02], "Ta": [-0.11, 0.22]}}, "structure": {"repeat_in_the_plane_A": [[4.1164, 0.0, 0.0], [1.8752, 14.4689, 0.0]], "lower_crystal": {"fills_the_heights_below_A": 3.245, "vectors_A": [[4.1164, 0.0, 0.0], [1.8752, 14.4689, 0.0], [-0.9742, -3.9831, 0.3617]], "atoms_A": [["Ta", 3.159, 5.439, 6.38], ["N", 3.196, 4.572, 8.429]]}, "atoms_between_A": [["N", 1.101, 2.454, 3.367], ["Ta", 3.085, 8.37, 3.48], ["N", 2.001, 12.949, 3.733], ["Ta", 2.111, 4.378, 3.845], ["N", 5.144, 8.969, 4.081], ["Ta", 1.137, 0.396, 4.222], ["N", 4.172, 4.973, 4.442], ["Ta", 2.038, 10.896, 4.574], ["N", 3.194, 0.991, 4.824], ["Ta", 1.064, 6.905, 4.918], ["N", 4.093, 11.491, 5.18], ["Ta", 4.208, 2.908, 5.3], ["N", 3.122, 7.502, 5.514], ["Ta", 5.105, 13.407, 5.681], ["N", 2.152, 3.506, 5.892], ["Ta", 4.129, 9.435, 6.004], ["N", 3.046, 14.0, 6.288], ["Ta", 3.162, 5.438, 6.358], ["N", 2.073, 10.034, 6.61], ["Ta", 2.182, 1.444, 6.766], ["N", 1.105, 6.038, 6.951], ["Ta", 3.078, 11.954, 7.132], ["N", 4.251, 2.045, 7.356], ["Ta", 2.108, 7.965, 7.427], ["N", 5.134, 12.548, 7.739], ["Ta", 1.147, 3.977, 7.81], ["N", 4.166, 8.566, 8.024], ["Ta", 2.033, 14.438, 8.255], ["N", 3.211, 4.583, 8.4], ["Ta", 5.164, 10.484, 8.543], ["N", 2.212, 0.585, 8.859], ["Ta", 4.219, 6.503, 8.865], ["N", 3.093, 11.082, 9.191], ["Ta", 3.249, 2.54, 9.283], ["N", 2.14, 7.104, 9.457], ["Ta", 4.108, 12.99, 9.768], ["N", 1.202, 3.145, 9.853], ["Ta", 3.139, 9.006, 9.933], ["N", 2.092, 13.578, 10.253], ["Ta", 2.224, 5.079, 10.314], ["N", 5.236, 9.605, 10.46], ["Ta", 1.169, 1.049, 10.783], ["N", 4.297, 5.676, 10.882], ["Ta", 1.989, 11.496, 11.123], ["N", 3.365, 1.852, 11.23], ["Ta", 1.084, 7.594, 11.408], ["Ta", 4.4, 3.681, 11.815], ["N", 3.159, 7.934, 11.857], ["N", 4.148, 11.863, 11.936], ["N", 2.357, 4.271, 12.317], ["Ta", 3.116, 9.663, 12.811], ["Ta", 3.072, 6.096, 12.953], ["Ta", 3.998, 13.647, 13.035], ["Ta", 2.422, 2.185, 13.051], ["N", 5.238, 9.133, 13.318], ["N", 1.942, 13.142, 13.692], ["N", 0.645, 2.66, 13.931], ["Ta", 5.081, 11.175, 14.07], ["N", 1.944, 6.515, 14.496], ["Ta", 4.059, 0.618, 14.529], ["N", 2.982, 10.566, 14.743], ["Ta", 0.843, 4.597, 14.823], ["N", 2.039, 0.028, 15.124], ["Ta", 1.832, 8.545, 15.218], ["N", 2.954, 4.082, 15.533], ["Ta", 2.901, 12.605, 15.583], ["N", 3.921, 8.073, 15.917], ["Ta", 1.924, 2.126, 15.945], ["N", 4.951, 12.01, 16.183], ["Ta", 2.908, 6.111, 16.293], ["N", 3.992, 1.522, 16.551], ["Ta", 3.903, 10.077, 16.664], ["N", 0.84, 5.501, 16.887], ["Ta", 4.877, 14.067, 17.039], ["N", 1.833, 9.49, 17.264], ["Ta", 3.943, 3.595, 17.38], ["N", 2.823, 13.468, 17.637], ["Ta", 4.92, 7.57, 17.758], ["N", 1.896, 2.993, 18.007], ["Ta", 1.803, 11.545, 18.113], ["N", 2.871, 6.968, 18.372], ["Ta", 0.895, 1.068, 18.477], ["N", 3.857, 10.951, 18.718], ["Ta", 1.854, 5.048, 18.842], ["N", 2.954, 0.471, 19.085], ["Ta", 2.833, 9.027, 19.206], ["N", 3.914, 4.453, 19.445], ["Ta", 3.817, 13.011, 19.565], ["N", 4.892, 8.435, 19.813], ["Ta", 2.907, 2.53, 19.926], ["N", 1.758, 12.417, 20.169], ["Ta", 3.877, 6.51, 20.289], ["N", 0.85, 1.932, 20.529], ["Ta", 4.857, 10.493, 20.648], ["N", 1.82, 5.913, 20.894], ["Ta", 3.958, 0.009, 21.01], ["N", 2.797, 9.897, 21.255], ["Ta", 0.812, 3.992, 21.373], ["N", 3.774, 13.881, 21.616], ["Ta", 1.785, 7.974, 21.736], ["N", 2.87, 3.395, 21.979], ["Ta", 2.761, 11.956, 22.097], ["N", 3.843, 7.378, 22.342]], "upper_crystal": {"fills_the_heights_above_A": 22.4, "vectors_A": [[-4.1164, 0.0, 0.0], [-1.8752, -14.4689, 0.0], [0.9742, 3.9831, 0.3617]], "atoms_A": [["Ta", 2.832, 9.03, 19.205], ["N", 2.796, 9.897, 21.254]]}}, "notes_on_the_results": {"doubts": ["Few or none of the search's random starts led straight to this form, so a lower one may well exist.", "In r²SCAN, PBEsol and LDA: a crystal has few channels. ", "In PBEsol and LDA: the program warned of lost moment."]}, "run_times": ["r²SCAN relaxation between two leads, in our DFT code (181 atoms): 168 s on one H100.", "transmission in our DFT code, with no result as it ran out of memory, 12 runs: 4 to 1,377 s each on one H100.", "r²SCAN transmission in our DFT code, in which at least one calculation stopped for want of memory, 4 runs: 3 to 620 s each on 32 vCPUs (AMD EPYC, Intel Xeon).", "PBEsol transmission in our DFT code, in which at least one calculation stopped for want of memory, 4 runs: 3 to 574 s each on 32 vCPUs (AMD EPYC, Intel Xeon).", "LDA transmission in our DFT code, in which at least one calculation stopped for want of memory, 4 runs: 3 to 539 s each on 32 vCPUs (AMD EPYC, Intel Xeon).", "r²SCAN transmission in our DFT code (379 atoms): 4,613 s on one H100.", "PBEsol transmission in our DFT code (379 atoms): 3,445 s on one H100.", "LDA transmission in our DFT code (379 atoms): 4,168 s on one H100."]}